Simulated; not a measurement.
{"material": "amorphous Hf₀.₅Mg₀.₅O₀.₉₁N₀.₃₉ on 4H-SiC", "family": "amorphous insulators on GaN and silicon carbide", "design": {"channel": "4H-SiC", "host": "Hf", "guest": "Mg", "share": 0.5, "nitrogen": 0.3}, "what": "one periodic stack of amorphous Hf₀.₅Mg₀.₅O₀.₉₁N₀.₃₉ and 4H-SiC(0001), with two interfaces", "formula": "Hf24Mg24C120H24N22O51Si120", "method": "Quenched from the melt with the learned potential PET-MAD, and partly relaxed in r²SCAN with the channel's inner planes held. The barriers use this stack's line-up, HSE06 edges for the channel, and dielectric-dependent PBE0 edges for the vibrating glass. The channel is two mirrored halves, whose backs are capped with hydrogen and face each other across a gap.", "check_against_measurements": {"summary": "Barriers for holes were compared with 18 photoemission values from three groups, mostly of simple oxides on GaN. A change of insulator within one group's values was 0.63 eV off, against 1.03 eV for predicting no change, but among the metal oxides alone it was hardly better than predicting no change. Barriers for electrons failed the same check (1.6 eV off, no better than no change), and oxynitrides, the interface's own dipole and the other properties are unchecked.", "properties": {"barrier for holes": {"bar": "missed, with an error in a change of 0.63 eV, where 0.5 was allowed and predicting no change gives 1.03", "least_change_taken_as_resolved": "0.65 eV"}}, "failed": {"barrier for electrons": "an error in a change of 1.63 eV, against a bar of 0.50 and 1.60 for predicting no change"}}, "known_limit": "Against 12 measured cases on GaN and SiC, ten of this method's conduction edges were within about 0.8 eV, as often high as low. MgO's was about 3 eV too low, and that of an oxide of Al and Ti 1.5 eV too high. So a change in the barrier for electrons between insulators was no better than predicting none.", "caveats": ["By our own rule, a cell is partly crystallised if its cations' strongest Bragg peak is over half a perfect crystal's. Glassy ones have 0.15 to 0.4 of it, and some lie between.", "The hybrid's gaps of these glasses can miss those of real films by about 2 eV either way. Silica's is 9.9 eV against a measured 8.9 (Afanas'ev and Stesmans, 2000), and MgO's barriers on GaN are 2.3 eV for holes and 0.1 for electrons, against a measured 1.2 and 2.8 (Supardan and colleagues, 2019)."], "why_null": "On GaN, this method put the conduction edge about 3 eV too low for MgO, and 1.5 eV too high for an oxide of Al and Ti, so it gives no barrier for electrons for insulators like those.", "against_photoemission": "This very pair wasn't compared. In the check's Al₂Hf₂O₇ on 4H-SiC, the insulator's conduction edge over the channel's valence edge is 0.24 eV below one group's measured value, and the barrier for holes is 1.01 eV above one group's measured value. In the check's HfO₂ on 4H-SiC, the insulator's conduction edge over the channel's valence edge is 0.23 eV above one group's measured value, and the barrier for holes is 0.57 eV above one group's measured value. Nitrogen moves the valence edge, and this design may miss by another amount.", "quench_ps": 13.8, "partly_crystallised": false, "strongest_bragg_peak_of_the_cations": 0.401, "barriers_ev": {"electrons": null, "holes": 0.967}, "r2scan_gap_at_one_k_point_ev": 2.477, "largest_force_left_ev_angstrom": 0.146, "structure_from_learned_potential": {"lattice_angstrom": [[9.228, 5.328, 0.0], [-9.228, 5.328, 0.0], [0.0, 0.0, 45.923]], "sites_fractional": [["Si", 0.9993, 0.5027, 0.5971], ["Si", 0.1664, 0.8322, 0.5961], ["Si", 0.9981, 0.9992, 0.5946], ["Si", 0.1641, 0.3305, 0.5966], ["Si", 0.3336, 0.6665, 0.5961], ["Si", 0.3297, 0.1654, 0.5987], ["Si", 0.5011, 0.5019, 0.5979], ["Si", 0.6638, 0.8328, 0.5973], ["Si", 0.5001, 0.0, 0.5976], ["Si", 0.6652, 0.3332, 0.5971], ["Si", 0.835, 0.6696, 0.5964], ["Si", 0.8287, 0.1659, 0.5975], ["C", 0.167, 0.6662, 0.5827], ["C", 0.3337, 0.0008, 0.584], ["C", 0.1657, 0.1663, 0.5828], ["C", 0.3324, 0.4982, 0.5835], ["C", 0.4997, 0.8339, 0.5832], ["C", 0.498, 0.333, 0.5843], ["C", 0.6666, 0.6682, 0.5836], ["C", 0.8298, 0.9997, 0.5834], ["C", 0.6647, 0.1668, 0.5832], ["C", 0.8317, 0.5006, 0.5833], ["C", 0.0008, 0.8338, 0.5822], ["C", 0.9974, 0.3327, 0.5839], ["Si", 0.1667, 0.6664, 0.5418], ["Si", 0.3337, 0.0005, 0.5424], ["Si", 0.1671, 0.1669, 0.5418], ["Si", 0.3331, 0.4994, 0.5421], ["Si", 0.5, 0.8336, 0.542], ["Si", 0.4994, 0.3331, 0.5426], ["Si", 0.6665, 0.6669, 0.5422], ["Si", 0.8322, 1.0, 0.542], ["Si", 0.6662, 0.1667, 0.5421], ["Si", 0.8329, 0.5, 0.5421], ["Si", 0.0002, 0.8332, 0.5415], ["Si", 0.9993, 0.3331, 0.5423], ["C", 0.1667, 0.5, 0.5283], ["C", 0.3333, 0.8333, 0.5283], ["C", 0.1667, 1.0, 0.5283], ["C", 0.3333, 0.3333, 0.5283], ["C", 0.5, 0.6667, 0.5283], ["C", 0.5, 0.1667, 0.5283], ["C", 0.6667, 0.5, 0.5283], ["C", 0.8333, 0.8333, 0.5283], ["C", 0.6667, 1.0, 0.5283], ["C", 0.8333, 0.3333, 0.5283], ["C", 0.0, 0.6667, 0.5283], ["C", 0.0, 0.1667, 0.5283], ["Si", 0.1667, 0.5, 0.4871], ["Si", 0.3333, 0.8333, 0.4871], ["Si", 0.1667, 1.0, 0.4871], ["Si", 0.3333, 0.3333, 0.4871], ["Si", 0.5, 0.6667, 0.4871], ["Si", 0.5, 0.1667, 0.4871], ["Si", 0.6667, 0.5, 0.4871], ["Si", 0.8333, 0.8333, 0.4871], ["Si", 0.6667, 1.0, 0.4871], ["Si", 0.8333, 0.3333, 0.4871], ["Si", 0.0, 0.6667, 0.4871], ["Si", 0.0, 0.1667, 0.4871], ["C", 0.1667, 0.6667, 0.4734], ["C", 0.3333, 0.0, 0.4734], ["C", 0.1667, 0.1667, 0.4734], ["C", 0.3333, 0.5, 0.4734], ["C", 0.5, 0.8333, 0.4734], ["C", 0.5, 0.3333, 0.4734], ["C", 0.6667, 0.6667, 0.4734], ["C", 0.8333, 0.0, 0.4734], ["C", 0.6667, 0.1667, 0.4734], ["C", 0.8333, 0.5, 0.4734], ["C", 0.0, 0.8333, 0.4734], ["C", 0.0, 0.3333, 0.4734], ["Si", 0.1667, 0.6667, 0.4323], ["Si", 0.3333, 0.0, 0.4323], ["Si", 0.1667, 0.1667, 0.4323], ["Si", 0.3333, 0.5, 0.4323], ["Si", 0.5, 0.8333, 0.4323], ["Si", 0.5, 0.3333, 0.4323], ["Si", 0.6667, 0.6667, 0.4323], ["Si", 0.8333, 0.0, 0.4323], ["Si", 0.6667, 0.1667, 0.4323], ["Si", 0.8333, 0.5, 0.4323], ["Si", 0.0, 0.8333, 0.4323], ["Si", 0.0, 0.3333, 0.4323], ["C", 1.0, 0.5, 0.4187], ["C", 0.1667, 0.8333, 0.4187], ["C", 0.0, 0.0, 0.4187], ["C", 0.1667, 0.3333, 0.4187], ["C", 0.3333, 0.6667, 0.4187], ["C", 0.3333, 0.1667, 0.4187], ["C", 0.5, 0.5, 0.4187], ["C", 0.6667, 0.8333, 0.4187], ["C", 0.5, 1.0, 0.4187], ["C", 0.6667, 0.3333, 0.4187], ["C", 0.8333, 0.6667, 0.4187], ["C", 0.8333, 0.1667, 0.4187], ["Si", 1.0, 0.5, 0.3774], ["Si", 0.1667, 0.8333, 0.3774], ["Si", 0.0, 0.0, 0.3774], ["Si", 0.1667, 0.3333, 0.3774], ["Si", 0.3333, 0.6667, 0.3774], ["Si", 0.3333, 0.1667, 0.3774], ["Si", 0.5, 0.5, 0.3774], ["Si", 0.6667, 0.8333, 0.3774], ["Si", 0.5, 1.0, 0.3774], ["Si", 0.6667, 0.3333, 0.3774], ["Si", 0.8333, 0.6667, 0.3774], ["Si", 0.8333, 0.1667, 0.3774], ["C", 0.1667, 0.6667, 0.3637], ["C", 0.3333, 0.0, 0.3637], ["C", 0.1667, 0.1667, 0.3637], ["C", 0.3333, 0.5, 0.3637], ["C", 0.5, 0.8333, 0.3637], ["C", 0.5, 0.3333, 0.3637], ["C", 0.6667, 0.6667, 0.3637], ["C", 0.8333, 0.0, 0.3637], ["C", 0.6667, 0.1667, 0.3637], ["C", 0.8333, 0.5, 0.3637], ["C", 0.0, 0.8333, 0.3637], ["C", 0.0, 0.3333, 0.3637], ["H", 0.1667, 0.6667, 0.3404], ["H", 0.3333, 0.0, 0.3404], ["H", 0.1667, 0.1667, 0.3404], ["H", 0.3333, 0.5, 0.3404], ["H", 0.5, 0.8333, 0.3404], ["H", 0.5, 0.3333, 0.3404], ["H", 0.6667, 0.6667, 0.3404], ["H", 0.8333, 0.0, 0.3404], ["H", 0.6667, 0.1667, 0.3404], ["H", 0.8333, 0.5, 0.3404], ["H", 0.0, 0.8333, 0.3404], ["H", 0.0, 0.3333, 0.3404], ["Si", 0.0045, 0.5045, 0.9995], ["Si", 0.1681, 0.8353, 0.9992], ["Si", 0.0005, 0.0012, 1.0], ["Si", 0.1662, 0.3345, 0.0004], ["Si", 0.3365, 0.6726, 0.9991], ["Si", 0.3329, 0.1678, 0.0012], ["Si", 0.5045, 0.5048, 0.9996], ["Si", 0.6669, 0.8403, 0.0001], ["Si", 0.5038, 0.0086, 0.9999], ["Si", 0.6704, 0.3366, 0.0002], ["Si", 0.8389, 0.6715, 0.9999], ["Si", 0.8347, 0.1714, 0.9994], ["C", 0.1692, 0.6698, 0.0134], ["C", 0.3341, 0.0013, 0.0135], ["C", 0.1655, 0.1678, 0.0141], ["C", 0.3355, 0.5032, 0.013], ["C", 0.5014, 0.8387, 0.0135], ["C", 0.5028, 0.3369, 0.0136], ["C", 0.67, 0.6726, 0.013], ["C", 0.835, 0.0045, 0.0129], ["C", 0.6706, 0.1715, 0.014], ["C", 0.8368, 0.5035, 0.0131], ["C", 0.0033, 0.8373, 0.0137], ["C", 0.0004, 0.336, 0.0135], ["Si", 0.1671, 0.6672, 0.0546], ["Si", 0.3332, 0.9997, 0.0547], ["Si", 0.1662, 0.1667, 0.055], ["Si", 0.3338, 0.5006, 0.0545], ["Si", 0.5, 0.834, 0.0547], ["Si", 0.5006, 0.3341, 0.0548], ["Si", 0.667, 0.6677, 0.0546], ["Si", 0.8336, 0.0009, 0.0547], ["Si", 0.6675, 0.1675, 0.055], ["Si", 0.834, 0.5005, 0.0546], ["Si", 0.0008, 0.8341, 0.0548], ["Si", 0.9998, 0.3338, 0.0548], ["C", 0.1667, 0.5, 0.0684], ["C", 0.3333, 0.8333, 0.0684], ["C", 0.1667, 1.0, 0.0684], ["C", 0.3333, 0.3333, 0.0684], ["C", 0.5, 0.6667, 0.0684], ["C", 0.5, 0.1667, 0.0684], ["C", 0.6667, 0.5, 0.0684], ["C", 0.8333, 0.8333, 0.0684], ["C", 0.6667, 1.0, 0.0684], ["C", 0.8333, 0.3333, 0.0684], ["C", 0.0, 0.6667, 0.0684], ["C", 0.0, 0.1667, 0.0684], ["Si", 0.1667, 0.5, 0.1097], ["Si", 0.3333, 0.8333, 0.1097], ["Si", 0.1667, 1.0, 0.1097], ["Si", 0.3333, 0.3333, 0.1097], ["Si", 0.5, 0.6667, 0.1097], ["Si", 0.5, 0.1667, 0.1097], ["Si", 0.6667, 0.5, 0.1097], ["Si", 0.8333, 0.8333, 0.1097], ["Si", 0.6667, 1.0, 0.1097], ["Si", 0.8333, 0.3333, 0.1097], ["Si", 0.0, 0.6667, 0.1097], ["Si", 0.0, 0.1667, 0.1097], ["C", 0.1667, 0.6667, 0.1234], ["C", 0.3333, 0.0, 0.1234], ["C", 0.1667, 0.1667, 0.1234], ["C", 0.3333, 0.5, 0.1234], ["C", 0.5, 0.8333, 0.1234], ["C", 0.5, 0.3333, 0.1234], ["C", 0.6667, 0.6667, 0.1234], ["C", 0.8333, 0.0, 0.1234], ["C", 0.6667, 0.1667, 0.1234], ["C", 0.8333, 0.5, 0.1234], ["C", 0.0, 0.8333, 0.1234], ["C", 0.0, 0.3333, 0.1234], ["Si", 0.1667, 0.6667, 0.1645], ["Si", 0.3333, 0.0, 0.1645], ["Si", 0.1667, 0.1667, 0.1645], ["Si", 0.3333, 0.5, 0.1645], ["Si", 0.5, 0.8333, 0.1645], ["Si", 0.5, 0.3333, 0.1645], ["Si", 0.6667, 0.6667, 0.1645], ["Si", 0.8333, 0.0, 0.1645], ["Si", 0.6667, 0.1667, 0.1645], ["Si", 0.8333, 0.5, 0.1645], ["Si", 0.0, 0.8333, 0.1645], ["Si", 0.0, 0.3333, 0.1645], ["C", 1.0, 0.5, 0.1781], ["C", 0.1667, 0.8333, 0.1781], ["C", 0.0, 0.0, 0.1781], ["C", 0.1667, 0.3333, 0.1781], ["C", 0.3333, 0.6667, 0.1781], ["C", 0.3333, 0.1667, 0.1781], ["C", 0.5, 0.5, 0.1781], ["C", 0.6667, 0.8333, 0.1781], ["C", 0.5, 1.0, 0.1781], ["C", 0.6667, 0.3333, 0.1781], ["C", 0.8333, 0.6667, 0.1781], ["C", 0.8333, 0.1667, 0.1781], ["Si", 1.0, 0.5, 0.2193], ["Si", 0.1667, 0.8333, 0.2193], ["Si", 0.0, 0.0, 0.2193], ["Si", 0.1667, 0.3333, 0.2193], ["Si", 0.3333, 0.6667, 0.2193], ["Si", 0.3333, 0.1667, 0.2193], ["Si", 0.5, 0.5, 0.2193], ["Si", 0.6667, 0.8333, 0.2193], ["Si", 0.5, 1.0, 0.2193], ["Si", 0.6667, 0.3333, 0.2193], ["Si", 0.8333, 0.6667, 0.2193], ["Si", 0.8333, 0.1667, 0.2193], ["C", 0.1667, 0.6667, 0.233], ["C", 0.3333, 0.0, 0.233], ["C", 0.1667, 0.1667, 0.233], ["C", 0.3333, 0.5, 0.233], ["C", 0.5, 0.8333, 0.233], ["C", 0.5, 0.3333, 0.233], ["C", 0.6667, 0.6667, 0.233], ["C", 0.8333, 0.0, 0.233], ["C", 0.6667, 0.1667, 0.233], ["C", 0.8333, 0.5, 0.233], ["C", 0.0, 0.8333, 0.233], ["C", 0.0, 0.3333, 0.233], ["H", 0.1667, 0.6667, 0.2563], ["H", 0.3333, 0.0, 0.2563], ["H", 0.1667, 0.1667, 0.2563], ["H", 0.3333, 0.5, 0.2563], ["H", 0.5, 0.8333, 0.2563], ["H", 0.5, 0.3333, 0.2563], ["H", 0.6667, 0.6667, 0.2563], ["H", 0.8333, 0.0, 0.2563], ["H", 0.6667, 0.1667, 0.2563], ["H", 0.8333, 0.5, 0.2563], ["H", 0.0, 0.8333, 0.2563], ["H", 0.0, 0.3333, 0.2563], ["O", 0.1562, 0.8235, 0.9634], ["O", 0.4402, 0.9937, 0.6899], ["O", 0.9274, 0.05, 0.7467], ["Mg", 0.7846, 0.58, 0.7162], ["Hf", 0.9565, 0.408, 0.8255], ["Mg", 0.1814, 0.469, 0.8703], ["N", 0.2725, 0.6708, 0.7417], ["N", 0.4591, 0.035, 0.7472], ["Hf", 0.993, 0.9342, 0.7142], ["N", 0.7212, 0.1798, 0.6943], ["N", 0.3379, 0.1712, 0.8567], ["O", 0.8689, 0.7706, 0.802], ["Hf", 0.9141, 0.1813, 0.7091], ["Hf", 0.2736, 0.7768, 0.8272], ["N", 0.4107, 0.947, 0.8525], ["N", 0.341, 0.6804, 0.9616], ["O", 0.503, 0.9953, 0.6335], ["Mg", 0.4877, 0.6152, 0.833], ["Mg", 0.0432, 0.9446, 0.8194], ["N", 0.3403, 0.3367, 0.9158], ["O", 0.5127, 0.1899, 0.9102], ["Mg", 0.5022, 0.8673, 0.9433], ["O", 0.8109, 0.8218, 0.9166], ["N", 0.5139, 0.5098, 0.9616], ["Hf", 0.1393, 0.1328, 0.6589], ["O", 0.3293, 0.4394, 0.8497], ["O", 0.0144, 0.5043, 0.9634], ["Hf", 0.9928, 0.3474, 0.9341], ["Hf", 0.8358, 0.344, 0.6601], ["Hf", 0.6521, 0.9959, 0.6661], ["O", 0.5106, 0.5101, 0.6337], ["O", 0.991, 0.9982, 0.6304], ["N", 0.8494, 0.0012, 0.6835], ["Mg", 0.6619, 0.1726, 0.9366], ["N", 0.156, 0.3295, 0.9627], ["O", 0.834, 0.1744, 0.9625], ["Hf", 0.003, 0.6944, 0.6619], ["Mg", 0.8309, 0.8446, 0.6548], ["Hf", 0.7838, 0.7976, 0.8738], ["N", 0.0008, 0.5101, 0.6344], ["O", 0.5194, 0.025, 0.9648], ["O", 0.9959, 0.998, 0.9633], ["Hf", 0.3385, 0.0392, 0.8875], ["Mg", 0.4906, 0.6558, 0.6582], ["Hf", 0.184, 0.6943, 0.9323], ["N", 0.3221, 0.3982, 0.7567], ["N", 0.3254, 0.1679, 0.9643], ["N", 0.3196, 0.1626, 0.6364], ["O", 0.1497, 0.1208, 0.7947], ["Mg", 0.5121, 0.1694, 0.8329], ["N", 0.9848, 0.3367, 0.7445], ["O", 0.4388, 0.2169, 0.7963], ["O", 0.053, 0.3227, 0.8025], ["Mg", 0.8217, 0.0024, 0.9358], ["Mg", 0.5179, 0.8868, 0.8809], ["O", 0.9955, 0.1646, 0.9146], ["O", 0.8376, 0.5016, 0.6825], ["Hf", 0.0952, 0.2483, 0.7675], ["O", 0.4589, 0.294, 0.6947], ["O", 0.1568, 0.6623, 0.6829], ["O", 0.1274, 0.952, 0.6778], ["O", 0.9851, 0.2928, 0.8619], ["Mg", 0.7638, 0.8599, 0.7622], ["Mg", 0.7787, 0.2169, 0.8768], ["O", 0.6737, 0.0222, 0.9084], ["Hf", 0.2917, 0.0282, 0.7728], ["Mg", 0.5112, 0.3856, 0.7704], ["Mg", 0.8391, 0.4001, 0.7599], ["Hf", 0.086, 0.5273, 0.7201], ["O", 0.8282, 0.3431, 0.9108], ["O", 0.561, 0.7911, 0.7521], ["O", 0.656, 0.38, 0.7423], ["O", 0.5342, 0.8113, 0.6885], ["O", 0.1284, 0.1797, 0.7036], ["O", 0.9554, 0.5883, 0.7373], ["Mg", 0.6894, 0.6908, 0.9479], ["Mg", 0.0383, 0.1481, 0.8733], ["O", 0.1567, 0.3211, 0.6331], ["Mg", 0.3071, 0.268, 0.8207], ["O", 0.8457, 0.6807, 0.9646], ["O", 0.1647, 0.8252, 0.6317], ["O", 0.5906, 0.7682, 0.8626], ["Hf", 0.3232, 0.4936, 0.9417], ["N", 0.1258, 0.9234, 0.7451], ["N", 0.9105, 0.5313, 0.7964], ["O", 0.8331, 0.7484, 0.7431], ["O", 0.5689, 0.524, 0.8049], ["O", 0.6664, 0.8498, 0.9634], ["O", 0.1216, 0.5884, 0.8466], ["O", 0.3607, 0.8471, 0.9107], ["O", 0.665, 0.3325, 0.6333], ["Hf", 0.5488, 0.1888, 0.7147], ["O", 0.809, 0.1622, 0.6335], ["O", 0.8512, 0.6897, 0.632], ["N", 0.179, 0.858, 0.8013], ["O", 0.1551, 0.9977, 0.9102], ["O", 0.6672, 0.3292, 0.9642], ["Hf", 0.1661, 0.1554, 0.9368], ["O", 0.6595, 0.8311, 0.6341], ["Mg", 0.3241, 0.3576, 0.7108], ["Hf", 0.4909, 0.3168, 0.9425], ["Hf", 0.1772, 0.5016, 0.6576], ["Mg", 0.4132, 0.3602, 0.8761], ["O", 0.381, 0.6842, 0.8079], ["Hf", 0.9896, 0.7375, 0.7704], ["Mg", 0.5005, 0.3408, 0.6525], ["O", 0.3401, 0.6601, 0.6318], ["O", 0.9497, 0.9647, 0.8544], ["Mg", 0.9944, 0.8219, 0.9367], ["O", 0.3324, 0.5012, 0.6831], ["O", 0.0155, 0.6825, 0.9112], ["O", 0.8774, 0.7507, 0.6881], ["Hf", 0.4383, 0.8572, 0.7232], ["Hf", 0.3848, 0.6143, 0.7671], ["N", 0.1745, 0.5077, 0.9132], ["Mg", 0.8649, 0.5256, 0.8894], ["Hf", 0.7536, 0.5421, 0.8221], ["N", 0.0159, 0.3657, 0.6848], ["N", 0.743, 0.3312, 0.8413], ["Mg", 0.3238, 0.9805, 0.6555], ["N", 0.7623, 0.606, 0.864]]}, "structure_after_r2scan": {"lattice_angstrom": [[9.228, 5.328, 0.0], [-9.228, 5.328, 0.0], [0.0, 0.0, 45.923]], "sites_fractional": [["Si", 0.9999, 0.5013, 0.5977], ["Si", 0.1662, 0.8298, 0.5955], ["Si", 0.9965, 0.9979, 0.5953], ["Si", 0.1644, 0.3298, 0.5963], ["Si", 0.3326, 0.6637, 0.5959], ["Si", 0.3306, 0.164, 0.5976], ["Si", 0.5017, 0.4997, 0.5973], ["Si", 0.6631, 0.831, 0.5973], ["Si", 0.4996, 0.9977, 0.5965], ["Si", 0.6656, 0.3324, 0.5972], ["Si", 0.8353, 0.6681, 0.5969], ["Si", 0.828, 0.1635, 0.5979], ["C", 0.1664, 0.6642, 0.5825], ["C", 0.333, 0.9988, 0.5833], ["C", 0.1645, 0.1643, 0.5829], ["C", 0.3329, 0.4966, 0.5831], ["C", 0.499, 0.8313, 0.583], ["C", 0.4988, 0.3316, 0.5838], ["C", 0.6674, 0.6671, 0.5837], ["C", 0.8294, 0.9981, 0.5836], ["C", 0.6651, 0.1661, 0.5832], ["C", 0.8323, 0.4998, 0.5837], ["C", 0.0003, 0.8332, 0.5826], ["C", 0.9972, 0.3312, 0.5842], ["Si", 0.1665, 0.6658, 0.5418], ["Si", 0.3335, 0.0, 0.5421], ["Si", 0.1665, 0.1663, 0.5418], ["Si", 0.3332, 0.4991, 0.542], ["Si", 0.4999, 0.8329, 0.5419], ["Si", 0.4997, 0.3329, 0.5423], ["Si", 0.6668, 0.6668, 0.5422], ["Si", 0.8321, 0.9997, 0.5421], ["Si", 0.6665, 0.1668, 0.5421], ["Si", 0.8331, 0.4999, 0.5423], ["Si", 0.0, 0.8332, 0.5417], ["Si", 0.9991, 0.3329, 0.5425], ["C", 0.1667, 0.5, 0.5283], ["C", 0.3333, 0.8333, 0.5283], ["C", 0.1667, 1.0, 0.5283], ["C", 0.3333, 0.3333, 0.5283], ["C", 0.5, 0.6667, 0.5283], ["C", 0.5, 0.1667, 0.5283], ["C", 0.6667, 0.5, 0.5283], ["C", 0.8333, 0.8333, 0.5283], ["C", 0.6667, 1.0, 0.5283], ["C", 0.8333, 0.3333, 0.5283], ["C", 0.0, 0.6667, 0.5283], ["C", 0.0, 0.1667, 0.5283], ["Si", 0.1667, 0.5, 0.4871], ["Si", 0.3333, 0.8333, 0.4871], ["Si", 0.1667, 1.0, 0.4871], ["Si", 0.3333, 0.3333, 0.4871], ["Si", 0.5, 0.6667, 0.4871], ["Si", 0.5, 0.1667, 0.4871], ["Si", 0.6667, 0.5, 0.4871], ["Si", 0.8333, 0.8333, 0.4871], ["Si", 0.6667, 1.0, 0.4871], ["Si", 0.8333, 0.3333, 0.4871], ["Si", 0.0, 0.6667, 0.4871], ["Si", 0.0, 0.1667, 0.4871], ["C", 0.1667, 0.6667, 0.4734], ["C", 0.3333, 0.0, 0.4734], ["C", 0.1667, 0.1667, 0.4734], ["C", 0.3333, 0.5, 0.4734], ["C", 0.5, 0.8333, 0.4734], ["C", 0.5, 0.3333, 0.4734], ["C", 0.6667, 0.6667, 0.4734], ["C", 0.8333, 0.0, 0.4734], ["C", 0.6667, 0.1667, 0.4734], ["C", 0.8333, 0.5, 0.4734], ["C", 0.0, 0.8333, 0.4734], ["C", 0.0, 0.3333, 0.4734], ["Si", 0.1667, 0.6667, 0.4323], ["Si", 0.3333, 0.0, 0.4323], ["Si", 0.1667, 0.1667, 0.4323], ["Si", 0.3333, 0.5, 0.4323], ["Si", 0.5, 0.8333, 0.4323], ["Si", 0.5, 0.3333, 0.4323], ["Si", 0.6667, 0.6667, 0.4323], ["Si", 0.8333, 0.0, 0.4323], ["Si", 0.6667, 0.1667, 0.4323], ["Si", 0.8333, 0.5, 0.4323], ["Si", 0.0, 0.8333, 0.4323], ["Si", 0.0, 0.3333, 0.4323], ["C", 1.0, 0.5, 0.4187], ["C", 0.1667, 0.8333, 0.4187], ["C", 0.0, 0.0, 0.4187], ["C", 0.1667, 0.3333, 0.4187], ["C", 0.3333, 0.6667, 0.4187], ["C", 0.3333, 0.1667, 0.4187], ["C", 0.5, 0.5, 0.4187], ["C", 0.6667, 0.8333, 0.4187], ["C", 0.5, 1.0, 0.4187], ["C", 0.6667, 0.3333, 0.4187], ["C", 0.8333, 0.6667, 0.4187], ["C", 0.8333, 0.1667, 0.4187], ["Si", 1.0, 0.5, 0.3774], ["Si", 0.1667, 0.8333, 0.3774], ["Si", 0.0, 0.0, 0.3774], ["Si", 0.1667, 0.3333, 0.3774], ["Si", 0.3333, 0.6667, 0.3774], ["Si", 0.3333, 0.1667, 0.3774], ["Si", 0.5, 0.5, 0.3774], ["Si", 0.6667, 0.8333, 0.3774], ["Si", 0.5, 1.0, 0.3774], ["Si", 0.6667, 0.3333, 0.3774], ["Si", 0.8333, 0.6667, 0.3774], ["Si", 0.8333, 0.1667, 0.3774], ["C", 0.1667, 0.6667, 0.3637], ["C", 0.3333, 0.0, 0.3637], ["C", 0.1667, 0.1667, 0.3637], ["C", 0.3333, 0.5, 0.3637], ["C", 0.5, 0.8333, 0.3637], ["C", 0.5, 0.3333, 0.3637], ["C", 0.6667, 0.6667, 0.3637], ["C", 0.8333, 0.0, 0.3637], ["C", 0.6667, 0.1667, 0.3637], ["C", 0.8333, 0.5, 0.3637], ["C", 0.0, 0.8333, 0.3637], ["C", 0.0, 0.3333, 0.3637], ["H", 0.1667, 0.6667, 0.3404], ["H", 0.3333, 0.0, 0.3404], ["H", 0.1667, 0.1667, 0.3404], ["H", 0.3333, 0.5, 0.3404], ["H", 0.5, 0.8333, 0.3404], ["H", 0.5, 0.3333, 0.3404], ["H", 0.6667, 0.6667, 0.3404], ["H", 0.8333, 0.0, 0.3404], ["H", 0.6667, 0.1667, 0.3404], ["H", 0.8333, 0.5, 0.3404], ["H", 0.0, 0.8333, 0.3404], ["H", 0.0, 0.3333, 0.3404], ["Si", 0.0027, 0.5018, 0.9996], ["Si", 0.1666, 0.8325, 0.9993], ["Si", 0.9991, 0.9983, 0.0], ["Si", 0.1647, 0.3317, 0.0002], ["Si", 0.3352, 0.67, 0.9989], ["Si", 0.3318, 0.1653, 0.0008], ["Si", 0.5033, 0.5017, 0.9995], ["Si", 0.6656, 0.8378, 0.0003], ["Si", 0.5023, 0.0052, 0.0002], ["Si", 0.6687, 0.3338, 0.0003], ["Si", 0.8377, 0.6689, 1.0], ["Si", 0.8329, 0.1681, 0.9997], ["C", 0.1678, 0.6674, 0.0134], ["C", 0.333, 0.999, 0.0135], ["C", 0.1644, 0.1653, 0.0139], ["C", 0.3343, 0.5007, 0.0129], ["C", 0.5003, 0.8361, 0.0137], ["C", 0.5016, 0.3342, 0.0137], ["C", 0.6689, 0.6703, 0.0131], ["C", 0.8341, 0.0019, 0.0131], ["C", 0.6691, 0.169, 0.0141], ["C", 0.8354, 0.5011, 0.0131], ["C", 0.0022, 0.8349, 0.0138], ["C", 0.9992, 0.3338, 0.0135], ["Si", 0.167, 0.6668, 0.0545], ["Si", 0.333, 0.9993, 0.0546], ["Si", 0.166, 0.1662, 0.0549], ["Si", 0.3335, 0.5001, 0.0544], ["Si", 0.4997, 0.8335, 0.0547], ["Si", 0.5003, 0.3336, 0.0547], ["Si", 0.6668, 0.6672, 0.0545], ["Si", 0.8334, 0.0004, 0.0547], ["Si", 0.6672, 0.1671, 0.0549], ["Si", 0.8338, 0.5001, 0.0545], ["Si", 0.0006, 0.8337, 0.0547], ["Si", 0.9995, 0.3333, 0.0547], ["C", 0.1667, 0.5, 0.0684], ["C", 0.3333, 0.8333, 0.0684], ["C", 0.1667, 1.0, 0.0684], ["C", 0.3333, 0.3333, 0.0684], ["C", 0.5, 0.6667, 0.0684], ["C", 0.5, 0.1667, 0.0684], ["C", 0.6667, 0.5, 0.0684], ["C", 0.8333, 0.8333, 0.0684], ["C", 0.6667, 1.0, 0.0684], ["C", 0.8333, 0.3333, 0.0684], ["C", 0.0, 0.6667, 0.0684], ["C", 0.0, 0.1667, 0.0684], ["Si", 0.1667, 0.5, 0.1097], ["Si", 0.3333, 0.8333, 0.1097], ["Si", 0.1667, 1.0, 0.1097], ["Si", 0.3333, 0.3333, 0.1097], ["Si", 0.5, 0.6667, 0.1097], ["Si", 0.5, 0.1667, 0.1097], ["Si", 0.6667, 0.5, 0.1097], ["Si", 0.8333, 0.8333, 0.1097], ["Si", 0.6667, 1.0, 0.1097], ["Si", 0.8333, 0.3333, 0.1097], ["Si", 0.0, 0.6667, 0.1097], ["Si", 0.0, 0.1667, 0.1097], ["C", 0.1667, 0.6667, 0.1234], ["C", 0.3333, 0.0, 0.1234], ["C", 0.1667, 0.1667, 0.1234], ["C", 0.3333, 0.5, 0.1234], ["C", 0.5, 0.8333, 0.1234], ["C", 0.5, 0.3333, 0.1234], ["C", 0.6667, 0.6667, 0.1234], ["C", 0.8333, 0.0, 0.1234], ["C", 0.6667, 0.1667, 0.1234], ["C", 0.8333, 0.5, 0.1234], ["C", 0.0, 0.8333, 0.1234], ["C", 0.0, 0.3333, 0.1234], ["Si", 0.1667, 0.6667, 0.1645], ["Si", 0.3333, 0.0, 0.1645], ["Si", 0.1667, 0.1667, 0.1645], ["Si", 0.3333, 0.5, 0.1645], ["Si", 0.5, 0.8333, 0.1645], ["Si", 0.5, 0.3333, 0.1645], ["Si", 0.6667, 0.6667, 0.1645], ["Si", 0.8333, 0.0, 0.1645], ["Si", 0.6667, 0.1667, 0.1645], ["Si", 0.8333, 0.5, 0.1645], ["Si", 0.0, 0.8333, 0.1645], ["Si", 0.0, 0.3333, 0.1645], ["C", 1.0, 0.5, 0.1781], ["C", 0.1667, 0.8333, 0.1781], ["C", 0.0, 0.0, 0.1781], ["C", 0.1667, 0.3333, 0.1781], ["C", 0.3333, 0.6667, 0.1781], ["C", 0.3333, 0.1667, 0.1781], ["C", 0.5, 0.5, 0.1781], ["C", 0.6667, 0.8333, 0.1781], ["C", 0.5, 1.0, 0.1781], ["C", 0.6667, 0.3333, 0.1781], ["C", 0.8333, 0.6667, 0.1781], ["C", 0.8333, 0.1667, 0.1781], ["Si", 1.0, 0.5, 0.2193], ["Si", 0.1667, 0.8333, 0.2193], ["Si", 0.0, 0.0, 0.2193], ["Si", 0.1667, 0.3333, 0.2193], ["Si", 0.3333, 0.6667, 0.2193], ["Si", 0.3333, 0.1667, 0.2193], ["Si", 0.5, 0.5, 0.2193], ["Si", 0.6667, 0.8333, 0.2193], ["Si", 0.5, 1.0, 0.2193], ["Si", 0.6667, 0.3333, 0.2193], ["Si", 0.8333, 0.6667, 0.2193], ["Si", 0.8333, 0.1667, 0.2193], ["C", 0.1667, 0.6667, 0.233], ["C", 0.3333, 0.0, 0.233], ["C", 0.1667, 0.1667, 0.233], ["C", 0.3333, 0.5, 0.233], ["C", 0.5, 0.8333, 0.233], ["C", 0.5, 0.3333, 0.233], ["C", 0.6667, 0.6667, 0.233], ["C", 0.8333, 0.0, 0.233], ["C", 0.6667, 0.1667, 0.233], ["C", 0.8333, 0.5, 0.233], ["C", 0.0, 0.8333, 0.233], ["C", 0.0, 0.3333, 0.233], ["H", 0.1667, 0.6667, 0.2563], ["H", 0.3333, 0.0, 0.2563], ["H", 0.1667, 0.1667, 0.2563], ["H", 0.3333, 0.5, 0.2563], ["H", 0.5, 0.8333, 0.2563], ["H", 0.5, 0.3333, 0.2563], ["H", 0.6667, 0.6667, 0.2563], ["H", 0.8333, 0.0, 0.2563], ["H", 0.6667, 0.1667, 0.2563], ["H", 0.8333, 0.5, 0.2563], ["H", 0.0, 0.8333, 0.2563], ["H", 0.0, 0.3333, 0.2563], ["O", 0.1539, 0.8192, 0.9635], ["O", 0.434, 0.9846, 0.6865], ["O", 0.9246, 0.0407, 0.7442], ["Mg", 0.7778, 0.5714, 0.7171], ["Hf", 0.938, 0.3858, 0.8265], ["Mg", 0.1685, 0.4511, 0.8708], ["N", 0.2262, 0.6333, 0.7425], ["N", 0.4247, 0.9957, 0.7439], ["Hf", 0.9987, 0.9287, 0.7137], ["N", 0.7118, 0.1722, 0.6928], ["N", 0.3397, 0.1621, 0.8568], ["O", 0.8509, 0.7313, 0.8108], ["Hf", 0.9024, 0.1677, 0.7087], ["Hf", 0.2586, 0.7551, 0.8268], ["N", 0.3945, 0.9252, 0.852], ["N", 0.3386, 0.6755, 0.9614], ["O", 0.4991, 0.9913, 0.6322], ["Mg", 0.4688, 0.5948, 0.832], ["Mg", 0.0273, 0.9249, 0.8214], ["N", 0.3373, 0.3307, 0.9155], ["O", 0.5084, 0.1798, 0.9103], ["Mg", 0.4993, 0.8629, 0.9429], ["O", 0.8, 0.8112, 0.916], ["N", 0.5109, 0.5035, 0.9615], ["Hf", 0.1491, 0.1359, 0.6571], ["O", 0.3131, 0.4201, 0.8496], ["O", 0.0113, 0.4997, 0.9634], ["Hf", 0.9894, 0.34, 0.9348], ["Hf", 0.8327, 0.3357, 0.6599], ["Hf", 0.6267, 0.9796, 0.6667], ["O", 0.5127, 0.5045, 0.633], ["O", 0.9875, 0.9995, 0.6316], ["N", 0.8018, 0.9563, 0.6905], ["Mg", 0.6583, 0.1658, 0.9377], ["N", 0.1549, 0.3254, 0.9625], ["O", 0.8311, 0.1686, 0.9629], ["Hf", 0.0089, 0.6937, 0.6619], ["Mg", 0.8259, 0.8395, 0.6562], ["Hf", 0.7653, 0.7719, 0.8741], ["N", 0.0027, 0.5084, 0.6353], ["O", 0.5168, 0.0187, 0.965], ["O", 0.9939, 0.9931, 0.9633], ["Hf", 0.3335, 0.0293, 0.8877], ["Mg", 0.4879, 0.6462, 0.6563], ["Hf", 0.1795, 0.688, 0.9326], ["N", 0.3017, 0.375, 0.7567], ["N", 0.3245, 0.1651, 0.9639], ["N", 0.3235, 0.1608, 0.6352], ["O", 0.1312, 0.1026, 0.796], ["Mg", 0.4979, 0.1443, 0.8323], ["N", 0.9561, 0.3124, 0.7434], ["O", 0.4188, 0.1842, 0.7948], ["O", 0.0165, 0.2916, 0.8016], ["Mg", 0.8168, 0.9946, 0.9361], ["Mg", 0.5071, 0.8716, 0.8805], ["O", 0.9896, 0.1562, 0.9154], ["O", 0.8634, 0.4999, 0.6865], ["Hf", 0.0745, 0.2224, 0.7683], ["O", 0.447, 0.2754, 0.6943], ["O", 0.1703, 0.6666, 0.6853], ["O", 0.1272, 0.9459, 0.6764], ["O", 0.9704, 0.2742, 0.8627], ["Mg", 0.7163, 0.8494, 0.7335], ["Mg", 0.7642, 0.2022, 0.8782], ["O", 0.6646, 0.0102, 0.9085], ["Hf", 0.2711, 0.9966, 0.7727], ["Mg", 0.4926, 0.361, 0.7712], ["Mg", 0.8138, 0.373, 0.7624], ["Hf", 0.0424, 0.5035, 0.7197], ["O", 0.8212, 0.331, 0.912], ["O", 0.5126, 0.7581, 0.7434], ["O", 0.6319, 0.3474, 0.743], ["O", 0.4998, 0.7882, 0.6857], ["O", 0.1173, 0.1638, 0.7011], ["O", 0.9232, 0.5651, 0.7416], ["Mg", 0.6855, 0.6854, 0.9485], ["Mg", 0.0208, 0.129, 0.8742], ["O", 0.1596, 0.3196, 0.6327], ["Mg", 0.3009, 0.2509, 0.821], ["O", 0.8434, 0.6776, 0.9647], ["O", 0.1652, 0.8214, 0.6311], ["O", 0.5744, 0.7466, 0.8628], ["Hf", 0.3213, 0.4883, 0.9415], ["N", 0.0998, 0.8943, 0.7461], ["N", 0.8845, 0.5045, 0.7981], ["O", 0.8013, 0.7297, 0.7445], ["O", 0.5437, 0.4806, 0.8085], ["O", 0.6643, 0.8458, 0.9637], ["O", 0.1099, 0.5695, 0.8463], ["O", 0.3548, 0.8409, 0.9107], ["O", 0.6666, 0.3333, 0.6336], ["Hf", 0.5332, 0.1656, 0.7147], ["O", 0.8082, 0.1574, 0.634], ["O", 0.8538, 0.6878, 0.6327], ["N", 0.1565, 0.8321, 0.8018], ["O", 0.15, 0.9917, 0.9099], ["O", 0.6636, 0.3247, 0.9643], ["Hf", 0.1635, 0.1497, 0.9366], ["O", 0.6574, 0.8279, 0.634], ["Mg", 0.3132, 0.3419, 0.7113], ["Hf", 0.4889, 0.3117, 0.9419], ["Hf", 0.1795, 0.4967, 0.6592], ["Mg", 0.4182, 0.3565, 0.8755], ["O", 0.3678, 0.6678, 0.806], ["Hf", 0.9513, 0.7121, 0.7738], ["Mg", 0.4994, 0.3366, 0.653], ["O", 0.3349, 0.6512, 0.6314], ["O", 0.9359, 0.9434, 0.8564], ["Mg", 0.9919, 0.8183, 0.9371], ["O", 0.335, 0.4832, 0.6814], ["O", 0.0098, 0.6767, 0.9117], ["O", 0.8794, 0.7411, 0.6886], ["Hf", 0.3753, 0.8123, 0.7176], ["Hf", 0.3568, 0.5931, 0.7647], ["N", 0.1693, 0.4998, 0.9135], ["Mg", 0.8478, 0.513, 0.8946], ["Hf", 0.7304, 0.5105, 0.8261], ["N", 0.0124, 0.3506, 0.6837], ["N", 0.7236, 0.3023, 0.8417], ["Mg", 0.3231, 0.9803, 0.6531], ["N", 0.7227, 0.566, 0.8691]]}, "definitions": "The barrier for holes is the channel's valence edge less the insulator's, and that for electrons is the insulator's conduction edge less the channel's. By our own rule, the glass's valence edge passes over one filled level for every 20 anions, which in oxides usually puts it 0.2 to 0.7 eV under the highest, and with nitrogen can put it further. Its conduction edge passes over up to as many empty levels that are spread over fewer than ten atoms.", "run_times": ["r²SCAN and HSE06 on the channel's crystal (8 atoms): 8 s on 16 vCPUs (Intel Xeon).", "melt, quench and vibrations of the glass with PET-MAD, 6 runs (115 atoms): 2,309 to 3,335 s each on 4 vCPUs (AMD EPYC).", "r²SCAN relaxation of the glass in the DFT code, 6 runs (115 atoms): 183 to 632 s each on 16 vCPUs (AMD EPYC, Intel Xeon).", "levels of the glass in the DFT code, once with HSE06 and twice with dielectric-dependent PBE0, 6 runs (115 atoms): 439 to 1,338 s each on 16 vCPUs (AMD EPYC, Intel Xeon).", "melt and quench of the insulator on the channel with PET-MAD, 10 runs (289 atoms): 1,549 to 2,110 s each on 16 vCPUs (AMD EPYC).", "r²SCAN relaxation of the stack in the DFT code, 10 runs (385 atoms): 324 to 652 s each on 16 vCPUs (Intel Xeon)."]}